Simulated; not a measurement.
{"formula": "Ra2VCl6", "space_group": "P2_1/c", "property": "refractive index and optical absorption", "method": {"name": "r²SCAN+U+rVV10 by independent particles, moved to HSE06's gap, without excitons, local fields, phonons or spin–orbit coupling", "program": "dft", "known_error": "We have no test on magnets, and in our tests on 54 other crystals with direct gaps over 1.2 eV, it missed the refractive index measured below the gap by 3% on average."}, "notes": ["In a magnet one shift for all transitions is crude, and those within an ion's own shell, which colour many such crystals, are missing.", "The onsets share the error of HSE06's gap. In our tests on 44 magnetic insulators of 3d metals, HSE06 missed the measured gap, mostly an edge of absorption, by 0.7 eV on average, and was usually too wide.", "The remaining notes are on the crystal's structure and ground state.", "Nearly all the compounds of Ra from which the hull is built are copies of like elements' compounds, so a missing competing phase is likelier than usual.", "In our tests on five chlorides and bromides, the gap in r²SCAN with a U was up to 1.5 eV too narrow.", "r²SCAN+U+rVV10 can choose the wrong magnetic order, or give one to a crystal that really has none."], "caution": "The crystal's structure or ground state is in some doubt; see the notes after the results.", "structure": {"cell": {"a": 6.976, "b": 6.915, "c": 12.043, "beta": 125.27}, "sites": [["Ra", "4e", 0.2541, 0.0221, 0.7509], ["V", "2a", 0, 0, 0], ["Cl", "4e", 0.2103, -0.0036, 0.2484], ["Cl", "4e", 0.2457, 0.7301, 0.0184], ["Cl", "4e", 0.2892, 0.2278, 0.0205]], "relaxed_in": "r²SCAN+U+rVV10 (U = 1 eV on V)", "starting_structure": "a guess, made by putting other elements into another crystal's structure, with its cell estimated from like compounds, by learned potentials and a fit to DFT's volumes"}, "values": {"refractive_index_at_long_wavelengths": 1.85, "electronic_permittivity": 3.42, "refractive_index_at_589_nm": 1.88, "birefringence_at_long_wavelengths": 0.003, "birefringence_at_589_nm": 0.003, "abbe_number": 42, "onset_of_direct_absorption_at_1_per_μm_eV": 4.61, "onset_above_band_gap_eV": 0.84, "onset_of_direct_absorption_at_10_per_μm_eV": 6.91, "direct_absorption_at_589_nm_per_μm": 0, "efficiency_of_an_ideal_solar_cell_0.5_μm_thick_by_direct_absorption_percent": 0.0}, "ground_state": {"method": "r²SCAN+U+rVV10", "program": "dft", "energy_above_hull_meV_per_atom": 0, "magnetic_order": "antiferromagnetic"}, "notes_on_the_results": {"notes": ["Every transition is moved up by 0.75 eV, which makes the least direct gap 3.89 eV, as in HSE06. The band gap in HSE06 is 3.76 eV, and without phonons nothing is absorbed between the two.", "The transition across r²SCAN+U+rVV10's least direct gap, at Γ, is forbidden or nearly so: its Kane energy 2|p|²/m is under 0.01 eV. The first transition at that point whose mean Kane energy is 1 eV or more lies 2.63 eV higher.", "Direct absorption that is under 1 per μm, but can still matter in a thick piece, begins at the least direct gap of 3.89 eV.", "Some polarisation reaches 1 per μm at 4.58 eV, and at 4.68 eV all of them do, a spread of 0.09 eV. The first polarisation lies nearly perpendicular to the bc plane and the last at 7° from c, 89° apart.", "Up to 11 eV, the mean ε₂, smoothed by 0.1 eV, has peaks of 0.28 at 5.0 eV and 5.8 at 8.3 eV.", "The remaining notes are on the crystal's structure and ground state.", "The crystal's relaxation moved far from the starting structure."]}, "run_times": {"this_property": ["HSE06 single point with band energies (18 atoms, 12 k-points, bands at 6 k-points, spin-polarised): 48 s on 32 vCPUs (Intel Xeon).", "r²SCAN+U+rVV10 single point with independent-particle optics, 2 runs (18 atoms, 90 k-points, spin-polarised): 3.1 min (1 k-point for the optics, 68 empty bands) and 41 min (116 empty bands, k·p interpolation between the k-points) on 16 vCPUs (Intel Xeon).", "Together these used 12 vCPU-hours."]}}